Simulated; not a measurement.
{"formula": "NaClO4", "space_group": "Cmcm", "property": "electronic permittivity and Born charges", "method": {"name": "HSE06 perturbation theory, with the ions held, on the structure from r²SCAN", "program": "dft", "known_error": "In our tests of HSE06 on 19 crystals without moments, the electronic permittivity was typically 2% from the measured one, and at worst 35% too low."}, "notes": ["The indices and the reflectance, at normal incidence, hold well below the gap and above the vibrations, and the polarisability is by Clausius and Mossotti's relation. A single permittivity is a mean over directions, and the single index and the reflectance follow from the mean electronic permittivity. The principal indices are listed lowest first, and the birefringence is their spread.", "Tensors have x along a and y in the plane of a and b, and a Born tensor is that of the atom at its site's listed position, with a row for each direction of the field. An element's sites are numbered in the structure's order.", "The structure's stability wasn't tested in HSE06.", "The remaining notes are on the crystal's structure and ground state.", "The gap in r²SCAN is typically 20 to 30% too narrow, by our tests."], "structure": {"cell": {"a": 7.051, "b": 6.375, "c": 7.044}, "sites": [["Na", "4c", 0, 0.1571, 0.25], ["Cl", "4c", 0, 0.6605, 0.25], ["O", "8f", 0, 0.2057, 0.5842], ["O", "8g", 0.1664, 0.5274, 0.25]], "relaxed_in": "r²SCAN", "starting_structure": "a measured one from the Crystallography Open Database"}, "values": {"electronic_permittivity": 2.14, "refractive_index": 1.46, "principal_refractive_indices": [1.457, 1.457, 1.472], "birefringence": 0.015, "reflectance_below_the_gap": 0.035, "electronic_polarisability_Å3_per_formula_unit": 5.2, "electronic_permittivity_tensor": [[2.12, 0, 0], [0, 2.17, 0], [0, 0, 2.12]], "born_charges_e": [{"site": "Na", "mean": 1.19, "tensor": [[1.15, 0, 0], [0, 1.26, 0], [0, 0, 1.17]]}, {"site": "Cl", "mean": 3.28, "tensor": [[3.18, 0, 0], [0, 3.3, 0], [0, 0, 3.35]]}, {"site": "O1", "mean": -1.14, "tensor": [[-0.7, 0, 0], [0, -1.17, -0.48], [0, -0.55, -1.55]]}, {"site": "O2", "mean": -1.09, "tensor": [[-1.46, 0.46, 0], [0.47, -1.11, 0], [0, 0, -0.7]]}]}, "measured": ["Measured: refractive index 1.4617 (at 589 nm, anisotropic crystal).", "Measured: refractive index 1.4617 (orthorhombic, at 589 nm).", "Measured: size of the birefringence 0.012."], "ground_state": {"method": "r²SCAN", "program": "dft", "energy_above_hull_meV_per_atom": 66, "magnetic_order": "none"}, "run_times": {"this_property": ["HSE06 single point (12 atoms, 16 k-points): 8 s on 16 vCPUs (AMD EPYC).", "HSE06 DFPT permittivity and Born charges with their ground state (12 atoms, 16 k-points, further k-points of its own for the field's response): 22 s on 16 vCPUs (AMD EPYC).", "Together these used 8.0 vCPU-minutes."]}}